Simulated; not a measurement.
{"formula": "HfNi3Zn9", "space_group": "C2/m", "property": "orbital make-up of the electronic states", "method": {"name": "r²SCAN, with Löwdin's projections of the states", "program": "our DFT code", "known_error": "In our tests on 61 crystals, our DFT code and VASP agreed within 0.05 eV on a centre and 1 point on a share nine times in ten, but another choice of orbitals often changes a share by 10 to 60% of itself, and typically moves a centre by 0.1 eV, or by 0.3 for an early metal's d and 0.7 for a metal's p."}, "notes": ["Our DFT code projects the states on free atoms' orbitals, made orthogonal by Löwdin's method, and our own script averages over energy, so counts and shares are approximate.", "A shell's centre is the mean energy of the middle 80% of its filled states, over all its element's atoms, and its marks are the means around their 10% and 90% points. Its count includes its share of the bonds, so a formally empty shell has one too.", "In our tests against measurement (in arXiv:1505.05245 and arXiv:2007.11150), r²SCAN put the d states of Zn and Cd 1.6 to 3.2 eV too high.", "Energies are from the Fermi level, and states are counted down to −12 eV, or −17 for Hf 5d and Zn 3d. A shell may have gaps between its marks, so its centre is a mean and needn't be a level. Weight in a distant band can pull a mark far out, and the centre too.", "Densities of states are of both spins, and are converged to about 5%, except beside narrow peaks and in dips. Those at the Fermi level are averaged over about 0.1 eV, so beside a steep edge they take in its tail.", "These states are calculated without spin–orbit coupling, which would split Hf 5d."], "caution": "Some of these results are doubtful; see the notes after them.", "values": {"filled_shells": {"Hf 5d": {"electrons_per_atom": 3.7, "centre_eV": -2.26, "lower_mark_eV": -6.6, "upper_mark_eV": -0.3}, "Ni 3d": {"electrons_per_atom": 9.0, "centre_eV": -1.91, "lower_mark_eV": -3.4, "upper_mark_eV": -0.8}, "Zn 3d": {"electrons_per_atom": 10.0, "centre_eV": -7.56, "lower_mark_eV": -8.2, "upper_mark_eV": -7.0}}, "states_at_the_fermi_level_per_eV_per_atom": 0.35, "mean_states_per_eV_per_atom_in_ranges_from_the_fermi_level": {"−1.5 to 0 eV": 0.68, "−0.3 to 0 eV": 0.4, "0 to 0.3 eV": 0.43, "0 to 1.5 eV": 0.34}, "shares_at_the_fermi_level_percent": {"Ni 3d": 29, "Hf 5d": 26, "Zn 3d": 2, "the rest": 43}, "states_at_the_fermi_level_per_eV_per_atom_of_its_element": {"Hf 5d": 1.18, "Ni 3d": 0.45, "Zn 3d": 0.009}}, "structure": {"cell": {"a": 4.911, "b": 11.899, "c": 6.449, "beta": 111.65}, "sites": [["Hf", "2a", 0, 0, 0], ["Ni", "2c", 0, 0, 0.5], ["Ni", "4e", 0.25, 0.25, 0], ["Zn", "2d", 0, 0.5, 0.5], ["Zn", "8j", 0.1083, 0.3911, 0.2113], ["Zn", "8j", 0.1541, 0.1746, 0.3364]], "relaxed_in": "r²SCAN", "starting_structure": "a calculated one from the Alexandria database"}, "ground_state": {"method": "r²SCAN", "program": "our DFT code", "energy_above_hull_meV_per_atom": 20, "magnetic_order": "none"}, "notes_on_the_results": {"notes": ["Within 1.5 eV of the Fermi level the density of states, per eV and atom and averaged over about 0.1 eV, is highest (1.23) at the lower end of that range. Within 1.5 eV of the Fermi level it is lowest (0.24) at the upper end of that range.", "The rest of the states lies in shells that aren't named, such as most elements' outer s, or in no orbital, as between the atoms. At the Fermi level it is so large that the named shells are a poor description. Most metals' empty p shells aren't projected on, so their neighbours' counts and shares take in part of that weight."]}, "run_times": {"this_property": ["Our DFT code, r²SCAN single point with density of states (13 atoms, 384 k-points, 2,816-point k-mesh for the density of states): 99 s on 16 vCPUs (AMD EPYC)."]}}